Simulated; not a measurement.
{"material": "amorphous SiO₂/largely crystalline HfO₂ with an oxide layer of 50% Al and 50% Dy", "family": "dipole layers between amorphous silica and largely crystalline hafnia", "design": {"dopant": "Al", "codopant": "Dy", "share": 50}, "added_cations_1e14_per_cm2": {"Al": 3.63, "Dy": 3.63}, "method": "Learned potentials made this structure. NEP89 quenched the two films, and PET-MAD relaxed them, and then, with every mass set to 25 u, melted the middle of the stack at 5000 K, held it at 3200 K for 4.5 ps, cooled it to 1400 K in 9 ps and then to 100 K, and relaxed it. r²SCAN in our DFT code at 500 eV (PAW, Γ point, dipole correction) then relaxed it for up to 12 steps, towards 0.12 eV/Å. Atoms tagged 0 stayed where the potentials put them, and those tagged 2 moved as one body. The undoped stacks' and crystalline oxides' values were calculated beforehand in our DFT code, with the same PAW files. A threshold shift is the vacuum step of a blank, which is the same stack with a layer of HfO₂, less this stack's. The learned potential is poor for open 4f shells, so it melted Y in place of Dy, and only the DFT relaxation tells the two apart. There Dy is trivalent, with its 4f electrons held in the core, so their levels are left out of the gap.", "check_against_measurements": "This method missed its check: for six elements, differences between mean shifts were 0.32 V off, where 0.25 was allowed and predicting no change gives 0.44. That supports a large change's direction, and not its size. The other quantities are unchecked. Measured with Al alone, in other stacks: +40 mV for each 10¹⁴/cm² (Suarez-Segovia et al., IEEE Electron Device Letters), and +0.12 V for 0.56 nm of its oxide (Zheng et al., IEEE Transactions on Electron Devices, 2022). Measured with Dy alone, in other stacks: about −0.25 V from a 1 nm cap, of which an unknown share reached the interface (Van Elshocht et al., Journal of Vacuum Science and Technology B 27, 209, 2009).", "limits": "There is no silicon channel, gate metal or fixed charge, and the layer was put at the interface by hand. The potentials have no explicit long-range electrostatics. PET-MAD's energies favour large dipoles more than r²SCAN's do, so it probably exaggerates differences between layers. The slab's free faces can set its gap. The melt's height is fixed by an assumed volume for each oxide, which the added thickness mostly repeats.", "note": "This is one small glass. Its step scatters from glass to glass by 0.6 to 1.2 V, depending on the layer, so only the mean of many is a prediction. A state's shares are as our DFT code divides it among the atoms, and another division would give other shares.", "caution": "Some of these results are doubtful; see the notes after them.", "zero_of_the_shifts": "The blank only adds HfO₂ to HfO₂, which should shift nothing, yet its vacuum step lies 0.26 ± 0.05 V from that of the stack with no layer, for an unknown cause. So the zero of these shifts is unsure by about that much, and those from the blank were mostly more negative than the measured ones. This layer's mean shift is negative from the blank and positive from the stack with no layer, so the calculation doesn't show which way it moves a threshold.", "threshold_shift_of_all_cells_V": {"mean": -0.203, "standard_error": 0.077, "cells": 127, "mean_from_the_stack_with_no_layer": 0.067}, "r2SCAN": {"vacuum_step_hafnia_less_silica_eV": -1.083, "slab_gap_eV": 4.485, "highest_filled_state_shares": {"O": 0.96, "Si": 0.01, "Hf": 0.02, "Dy": 0.01, "Al": 0.0}, "lowest_empty_state_shares": {"O": 0.61, "Si": 0.09, "Hf": 0.07, "Dy": 0.17, "Al": 0.06}, "threshold_shift_V": -0.708, "largest_force_left_eV_per_angstrom": 0.114, "dopants": {"Al": {"effective_coordination_number": 4.44, "oxygen_bond_angstrom": 1.836, "share_of_its_oxygens_on_Si": 0.44, "share_of_its_oxygens_on_Hf": 0.5}, "Dy": {"effective_coordination_number": 4.52, "oxygen_bond_angstrom": 2.2, "share_of_its_oxygens_on_Si": 0.5, "share_of_its_oxygens_on_Hf": 0.5}}, "Si_O_Si_bridges": 40, "oxygens_on_one_Si": 16, "O_O_bonds": 0}, "structure_from_the_learned_potentials": {"cell_angstrom": [10.5, 10.5, 29.0], "elements": "O O Si O Si O Si O O O O Si O Si O O Si O O O O O O Si O O O O Si O O O Si Si Si O O Si O O Si O Si O O Si Si O O Si O Si Si O Si Si O O O O O O O O O O O Si O O Si Si Hf O O Hf O Hf Hf O O O O O O Hf O Hf O O O O O Hf Hf O Hf Hf O O Hf Hf O O Hf Hf Hf O O Hf O Hf O O O O O O Hf Hf O O O Hf O Hf O O O O O O O O O O O O Hf O O O Hf Hf Dy O O O Dy O Al Al Dy O O O O Al Dy O O O Al O", "tags": "11100011000100101010111111001111011110100100110001010000101110011011010122222211221222221121222212211121121121211122221212121121112111112112112111111111111111111111", "positions_angstrom": [[6.793, 2.86, 10.811], [3.938, 6.269, 9.825], [0.75, 5.404, 11.13], [10.055, 2.446, 9.23], [4.059, 4.326, 6.28], [10.076, 6.903, 8.072], [4.863, 5.577, 13.73], [7.868, 3.344, 16.497], [9.13, 8.247, 6.194], [6.52, 6.773, 8.035], [8.006, 0.011, 6.126], [4.477, 10.181, 11.953], [5.602, 4.932, 6.215], [1.937, 6.441, 5.973], [1.402, 7.774, 10.003], [5.473, 0.71, 6.863], [5.154, 6.543, 10.855], [7.048, 4.171, 8.267], [9.087, 8.233, 12.105], [9.766, 10.467, 7.979], [9.075, 0.189, 10.407], [5.676, 7.998, 10.29], [4.336, 0.712, 10.627], [2.994, 1.092, 9.735], [4.548, 3.743, 9.835], [9.735, 5.969, 10.774], [3.003, 5.303, 5.435], [2.064, 6.485, 7.598], [9.967, 0.055, 11.764], [5.199, 4.118, 13.222], [2.128, 2.383, 10.204], [4.613, 6.509, 12.39], [3.913, 1.186, 6.707], [8.509, 6.918, 11.217], [6.238, 3.96, 9.796], [6.039, 4.324, 18.07], [3.642, 5.555, 14.847], [9.46, 9.825, 6.489], [6.316, 5.469, 10.437], [7.665, 1.368, 8.32], [1.809, 9.397, 6.23], [8.16, 7.712, 9.861], [6.841, 5.403, 7.212], [6.835, 9.361, 8.239], [8.979, 10.493, 13.082], [0.559, 2.564, 10.618], [6.793, 7.977, 9.094], [0.389, 10.054, 5.705], [3.007, 0.001, 5.997], [2.844, 4.424, 15.738], [3.948, 2.685, 5.988], [3.384, 4.834, 9.333], [1.074, 7.456, 8.433], [0.328, 6.162, 5.668], [9.141, 1.09, 8.995], [9.542, 6.713, 6.546], [3.076, 6.512, 18.163], [3.537, 4.511, 7.761], [3.361, 8.983, 11.681], [7.625, 8.445, 14.462], [0.365, 3.874, 11.523], [3.166, 1.264, 8.152], [1.465, 8.93, 7.793], [0.3, 1.424, 11.756], [4.051, 0.653, 13.181], [2.218, 7.992, 5.468], [0.7, 9.365, 11.979], [7.097, 1.962, 16.206], [8.254, 5.712, 6.432], [1.974, 10.348, 9.959], [6.946, 0.243, 7.369], [1.928, 9.045, 10.889], [9.919, 8.844, 23.128], [2.915, 2.347, 21.559], [8.164, 4.751, 23.555], [8.168, 0.937, 22.04], [9.913, 2.349, 21.556], [4.666, 0.937, 22.043], [1.356, 5.304, 18.207], [8.015, 1.261, 19.908], [2.916, 7.595, 21.543], [1.167, 9.989, 23.56], [6.319, 1.538, 17.709], [8.17, 9.993, 23.561], [9.917, 5.068, 21.74], [6.418, 8.846, 23.132], [6.416, 10.322, 21.751], [1.169, 6.183, 22.023], [9.95, 1.393, 18.143], [8.125, 0.649, 16.218], [4.664, 9.992, 23.566], [1.327, 3.713, 19.464], [9.922, 7.595, 21.54], [2.918, 3.6, 23.141], [6.416, 3.604, 23.136], [8.165, 2.307, 23.512], [2.962, 2.504, 19.427], [9.915, 3.601, 23.138], [9.918, 10.322, 21.744], [0.13, 6.934, 17.597], [4.655, 10.412, 18.138], [7.896, 5.006, 17.74], [4.668, 2.305, 23.516], [4.42, 3.835, 19.702], [6.449, 7.813, 19.398], [1.167, 0.936, 22.038], [8.229, 0.073, 18.312], [2.853, 3.004, 15.05], [1.167, 7.547, 23.499], [9.923, 7.844, 19.333], [1.167, 4.745, 23.556], [9.866, 2.866, 19.43], [9.496, 6.196, 13.802], [2.876, 9.376, 18.007], [6.417, 5.068, 21.735], [8.17, 7.553, 23.494], [6.412, 2.348, 21.556], [2.919, 5.065, 21.742], [2.911, 7.97, 19.487], [8.168, 6.186, 22.021], [6.206, 1.898, 14.88], [4.668, 4.75, 23.557], [8.164, 6.467, 19.471], [2.917, 8.844, 23.131], [1.043, 9.011, 19.588], [10.32, 6.427, 15.67], [1.163, 2.302, 23.513], [4.723, 8.993, 19.624], [1.095, 6.446, 19.911], [0.316, 8.138, 14.68], [6.419, 7.598, 21.542], [3.07, 1.359, 17.732], [4.658, 9.935, 16.123], [4.812, 6.451, 19.956], [8.265, 9.009, 19.661], [1.823, 5.022, 9.905], [4.671, 7.552, 23.494], [8.039, 3.744, 19.506], [6.24, 2.788, 19.455], [2.917, 10.32, 21.747], [1.359, 1.16, 19.88], [4.707, 1.229, 19.842], [4.668, 6.184, 22.021], [1.166, 0.04, 18.132], [5.807, 2.243, 12.734], [5.937, 6.765, 17.697], [3.235, 4.285, 17.357], [9.835, 9.413, 17.602], [5.951, 8.178, 16.013], [6.55, 9.346, 17.867], [7.76, 6.58, 14.131], [0.036, 7.518, 13.016], [3.214, 0.944, 15.302], [1.323, 5.113, 15.97], [8.334, 6.24, 16.054], [7.397, 6.567, 12.338], [9.92, 4.453, 18.024], [7.653, 9.226, 12.878], [9.832, 10.052, 15.361], [1.207, 0.277, 16.001], [1.228, 6.434, 12.286], [6.087, 9.883, 12.276], [4.597, 5.368, 18.476], [6.046, 6.313, 14.604]]}, "structure_after_r2SCAN": {"cell_angstrom": [10.5, 10.5, 29.0], "elements": "O O Si O Si O Si O O O O Si O Si O O Si O O O O O O Si O O O O Si O O O Si Si Si O O Si O O Si O Si O O Si Si O O Si O Si Si O Si Si O O O O O O O O O O O Si O O Si Si Hf O O Hf O Hf Hf O O O O O O Hf O Hf O O O O O Hf Hf O Hf Hf O O Hf Hf O O Hf Hf Hf O O Hf O Hf O O O O O O Hf Hf O O O Hf O Hf O O O O O O O O O O O O Hf O O O Hf Hf Dy O O O Dy O Al Al Dy O O O O Al Dy O O O Al O", "tags": "11100011000100101010111111001111011110100100110001010000101110011011010122222211221222221121222212211121121121211122221212121121112111112112112111111111111111111111", "positions_angstrom": [[6.885, 2.853, 10.73], [3.952, 6.242, 9.838], [0.798, 5.367, 11.096], [10.055, 2.446, 9.23], [4.059, 4.326, 6.28], [10.076, 6.903, 8.072], [4.987, 5.594, 13.663], [8.036, 3.467, 16.25], [9.13, 8.247, 6.194], [6.52, 6.773, 8.035], [8.006, 0.011, 6.126], [4.583, 10.159, 11.824], [5.602, 4.932, 6.215], [1.937, 6.441, 5.973], [1.44, 7.772, 9.986], [5.473, 0.71, 6.863], [5.181, 6.538, 10.848], [7.048, 4.171, 8.267], [9.206, 8.292, 11.952], [9.766, 10.467, 7.979], [9.102, 0.164, 10.376], [5.681, 7.992, 10.269], [4.42, 0.671, 10.495], [3.026, 1.085, 9.72], [4.586, 3.72, 9.827], [9.808, 5.975, 10.707], [3.003, 5.303, 5.435], [2.064, 6.485, 7.598], [10.03, 0.013, 11.701], [5.3, 4.178, 13.055], [2.17, 2.371, 10.214], [4.66, 6.577, 12.382], [3.913, 1.186, 6.707], [8.602, 6.957, 11.13], [6.271, 3.961, 9.772], [6.104, 4.396, 17.694], [3.817, 5.538, 14.814], [9.46, 9.825, 6.489], [6.336, 5.459, 10.437], [7.665, 1.368, 8.32], [1.809, 9.397, 6.23], [8.196, 7.709, 9.78], [6.841, 5.403, 7.212], [6.835, 9.361, 8.239], [9.041, 10.485, 13.001], [0.588, 2.547, 10.596], [6.793, 7.977, 9.094], [0.389, 10.054, 5.705], [3.007, 0.001, 5.997], [2.941, 4.367, 15.553], [3.948, 2.685, 5.988], [3.414, 4.807, 9.336], [1.074, 7.456, 8.433], [0.328, 6.162, 5.668], [9.141, 1.09, 8.995], [9.542, 6.713, 6.546], [3.286, 6.524, 17.815], [3.537, 4.511, 7.761], [3.452, 8.964, 11.605], [7.756, 8.476, 14.332], [0.383, 3.853, 11.509], [3.166, 1.264, 8.152], [1.465, 8.93, 7.793], [0.358, 1.382, 11.709], [4.138, 0.671, 13.005], [2.218, 7.992, 5.468], [0.808, 9.349, 11.961], [7.294, 2.077, 15.938], [8.254, 5.712, 6.432], [2.01, 10.343, 9.937], [6.946, 0.243, 7.369], [2.014, 9.035, 10.845], [10.092, 9.016, 22.79], [3.089, 2.519, 21.222], [8.338, 4.923, 23.217], [8.341, 1.109, 21.702], [10.087, 2.521, 21.219], [4.84, 1.109, 21.705], [1.474, 5.377, 17.944], [8.18, 1.453, 19.577], [3.089, 7.767, 21.205], [1.341, 10.161, 23.222], [6.486, 1.645, 17.406], [8.344, 10.165, 23.223], [10.091, 5.24, 21.402], [6.591, 9.018, 22.794], [6.589, 10.494, 21.413], [1.342, 6.354, 21.685], [10.128, 1.497, 17.87], [8.316, 0.767, 15.958], [4.837, 10.164, 23.228], [1.418, 3.834, 19.237], [10.096, 7.767, 21.202], [3.091, 3.772, 22.803], [6.59, 3.776, 22.798], [8.338, 2.479, 23.174], [3.098, 2.675, 19.054], [10.089, 3.773, 22.801], [10.092, 10.494, 21.406], [0.314, 7.049, 17.285], [4.802, 10.526, 17.834], [7.952, 5.165, 17.474], [4.842, 2.477, 23.178], [4.582, 3.984, 19.446], [6.648, 7.984, 19.106], [1.341, 1.108, 21.701], [8.39, 0.212, 18.029], [2.99, 3.007, 14.766], [1.34, 7.718, 23.161], [10.092, 7.994, 19.011], [1.341, 4.917, 23.218], [9.966, 3.015, 19.109], [9.601, 6.24, 13.573], [3.038, 9.432, 17.663], [6.591, 5.24, 21.397], [8.343, 7.725, 23.156], [6.586, 2.52, 21.218], [3.092, 5.237, 21.404], [3.084, 8.038, 19.128], [8.341, 6.358, 21.683], [6.414, 1.989, 14.616], [4.842, 4.921, 23.219], [8.358, 6.623, 19.198], [3.09, 9.016, 22.793], [1.225, 9.133, 19.284], [10.473, 6.401, 15.428], [1.336, 2.474, 23.175], [4.88, 9.113, 19.294], [1.301, 6.601, 19.575], [0.46, 8.137, 14.506], [6.592, 7.77, 21.204], [3.206, 1.414, 17.407], [4.817, 10.033, 15.834], [4.976, 6.617, 19.627], [8.428, 9.173, 19.391], [1.848, 4.97, 9.869], [4.844, 7.724, 23.156], [8.134, 3.924, 19.198], [6.377, 2.912, 19.136], [3.09, 10.492, 21.409], [1.582, 1.286, 19.549], [4.854, 1.384, 19.496], [4.841, 6.356, 21.684], [1.34, 0.141, 17.858], [5.832, 2.269, 12.577], [6.262, 6.843, 17.443], [3.209, 4.165, 17.198], [9.969, 9.499, 17.354], [6.072, 8.271, 15.776], [6.716, 9.472, 17.572], [7.889, 6.609, 14.012], [0.172, 7.571, 12.847], [3.269, 0.934, 15.062], [1.443, 5.076, 15.712], [8.494, 6.302, 15.809], [7.457, 6.693, 12.237], [10.041, 4.6, 17.73], [7.736, 9.222, 12.742], [9.945, 10.044, 15.15], [1.304, 0.317, 15.732], [1.344, 6.41, 12.202], [6.174, 9.849, 12.155], [4.759, 5.458, 18.255], [6.189, 6.321, 14.499]]}, "notes_on_the_results": {"known_limit": "Where our DFT code holds a lanthanide's 4f shell in the core, it uses pslibrary's PAW files with an added f projector. That projector was set by agreement with VASP, so a repeat in VASP isn't wholly independent. "}, "run_times": ["melt and quench of 2 cells with the learned potential PET-MAD, 64 runs (164 atoms): 2,225 to 6,183 s each on 4 vCPUs (AMD EPYC, Intel Xeon).", "r²SCAN relaxation in our DFT code, 128 runs (164 atoms): 113 to 864 s each on 16 vCPUs (AMD EPYC, Intel Xeon).", "HSE06 single point in our DFT code, 4 runs (164 atoms): 510 to 821 s each on 16 vCPUs (AMD EPYC, Intel Xeon)."]}